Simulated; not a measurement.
{"formula": "CaCuGe3", "space_group": "I4mm", "property": "electric field gradients and quadrupole couplings", "method": {"name": "r²SCAN", "program": "dft", "known_error": "In our tests on 74 crystals, 83 quadrupole couplings of various elements lay typically 10% from the measured ones, and within 25% four times in five, though small ones can be far off."}, "notes": ["The gradients are for atoms at rest. Vzz is the tensor's principal value of largest size. A coupling is the size of eQVzz/h, for the isotope's tabulated quadrupole moment Q (Stone, IAEA, INDC(NDS)-0833, 2021). A site's number counts its element's sites in the structure's order."], "caution": "Some of these results are doubtful; see the notes after them.", "structure": {"cell": {"a": 4.385, "c": 9.901}, "sites": [["Ca", "2a", 0, 0, 0], ["Cu", "2a", 0, 0, 0.358], ["Ge", "2a", 0, 0, 0.5971], ["Ge", "4b", 0, 0.5, 0.2465]], "relaxed_in": "r²SCAN", "starting_structure": "a calculated one from the Open Quantum Materials Database"}, "values": {"sites": {"Ca": {"Vzz_1e21_V_per_m2": 0.41, "asymmetry": 0.0, "isotope": "43Ca", "quadrupole_coupling_size_MHz": 0.408, "highest_NQR_line_MHz": 0.087}, "Cu": {"Vzz_1e21_V_per_m2": -1.79, "asymmetry": 0.0, "Vzz_axis": "along c (towards a neighbouring Ge)", "isotope": "63Cu", "quadrupole_coupling_size_MHz": 9.53, "highest_NQR_line_MHz": 4.77}, "Ge1": {"Vzz_1e21_V_per_m2": -7.52, "asymmetry": 0.0, "isotope": "73Ge", "quadrupole_coupling_size_MHz": 35.7, "highest_NQR_line_MHz": 5.94}, "Ge2": {"Vzz_1e21_V_per_m2": 9.38, "asymmetry": 0.68, "isotope": "73Ge", "quadrupole_coupling_size_MHz": 44.4, "highest_NQR_line_MHz": 7.12}}}, "ground_state": {"method": "r²SCAN", "program": "dft", "energy_above_hull_meV_per_atom": 94, "magnetic_order": "none"}, "notes_on_the_results": {"notes": ["By Löwdin's projections, Cu's d orbitals hold 9.68 electrons, and dxy + dx²−y² − (dxz + dyz)/2 − dz² is −0.02, with z along the axis of Vzz. These counts move charge from anions to cations, so they compare only between sites with like neighbours, and to about 0.03 electron. A positive imbalance makes Vzz more positive, but uneven p orbitals, which aren't counted, often outweigh it.", "At Ca, Ge1 and Ge2, a coarser mesh of k-points may change the gradient by up to a quarter, or by 0.04 × 10²¹ V/m² where it is small.", "The remaining notes are on the crystal's structure and ground state.", "Another structure of this formula, one from Alexandria in space group P2/m, lies 33 meV per atom below the crystal."]}, "run_times": {"this_property": ["r²SCAN single point with electric field gradients, 2 runs (5 atoms): 34 s (2,025 k-points) and 61 s (4,500 k-points) on 4 vCPUs (Intel Xeon).", "r²SCAN single point (5 atoms, 972 k-points): 27 s on 4 vCPUs (Intel Xeon).", "Together these used 8.1 vCPU-minutes."]}}